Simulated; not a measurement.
{"formula": "C6H18N2O10Te2V2", "space_group": "P2_1/c", "property": "refractive index and optical absorption", "method": {"name": "r²SCAN+U+rVV10 by independent particles, moved to HSE06's gap, without excitons, local fields, phonons or spin–orbit coupling", "program": "dft", "known_error": "In our tests on 54 crystals with direct gaps over 1.2 eV, it missed the refractive index measured below the gap by 3% on average, while Abbe numbers were about a quarter too high, and absorption near the edge was often only half the measured."}, "notes": ["Local fields would lower the index and the absorption most for light polarised perpendicular to its layers. In our tests on four layered semiconductors, that index less the one within the layers was 0.2 to 0.6 too high, so a large birefringence may be half the real one, and a small one many times too small or of the wrong sign. If p, d or f levels of Te form a band edge, spin–orbit coupling mixes them, which can brighten a weak or forbidden transition, though not one that parity forbids, and can shrink the spread between polarisations.", "The onsets share the error of HSE06's gap. In our tests on 35 oxides of early transition metals to which it gave over 4 eV, HSE06's gap was always wider than the measured one, mostly an edge of absorption, by 1.0 eV on average.", "Coordinates of k are in the reciprocal axes of the conventional cell.", "The remaining notes are on the crystal's structure and ground state.", "Another structure of this formula may hold other molecules, as an isomer does, and then isn't a form of the same compound.", "In our tests on oxides, the gap in r²SCAN with a U missed measured ones by 0.5 eV on average, and was about as often too wide as too narrow."], "values": {"refractive_index_at_long_wavelengths": 1.87, "electronic_permittivity": 3.51, "refractive_index_at_589_nm": 1.92, "refractive_index_at_589_nm_by_polarisation": {"along b": 1.88, "at 25° from a": 1.9, "at 23° from c": 1.97}, "birefringence_at_long_wavelengths": 0.072, "birefringence_at_589_nm": 0.088, "abbe_number": 26, "onset_of_direct_absorption_at_1_per_μm_eV": 4.42, "onset_above_band_gap_eV": 0.1, "onset_of_direct_absorption_at_10_per_μm_eV": 4.45, "direct_absorption_at_589_nm_per_μm": 0, "efficiency_of_an_ideal_solar_cell_0.5_μm_thick_by_direct_absorption_percent": 0.0}, "structure": {"cell": {"a": 13.027, "b": 5.136, "c": 11.153, "beta": 92.46}, "sites": [["N", "4e", 0.2319, 0.2476, 0.3491], ["H", "4e", 0.0265, 0.6593, 0.1361], ["H", "4e", 0.0412, 0.0825, 0.8008], ["H", "4e", 0.0492, 0.2334, 0.0663], ["H", "4e", 0.117, 0.5277, 0.5079], ["H", "4e", 0.1272, -0.0158, 0.2738], ["H", "4e", 0.1465, 0.5389, 0.9321], ["H", "4e", 0.2256, 0.1228, 0.778], ["H", "4e", 0.2541, 0.1567, 0.9275], ["H", "4e", 0.289, 0.1155, 0.33], ["V", "4e", 0.3352, 0.6652, 0.123], ["C", "4e", 0.0444, 0.2265, 0.8736], ["C", "4e", 0.0465, 0.0878, 0.9943], ["C", "4e", 0.1352, 0.0956, 0.357], ["O", "4e", 0.2246, 0.5167, 0.1277], ["O", "4e", 0.3245, 0.5623, 0.5445], ["O", "4e", 0.34, 0.688, 0.7818], ["O", "4e", 0.3982, 0.0185, 0.4902], ["O", "4e", 0.4625, 0.5101, 0.2023], ["Te", "4e", 0.4595, 0.7323, 0.8847]], "relaxed_in": "r²SCAN+U+rVV10 (U = 1 eV on V)", "starting_structure": "a measured one from the Crystallography Open Database"}, "ground_state": {"method": "r²SCAN+U+rVV10", "program": "dft", "energy_above_hull_meV_per_atom": 162, "magnetic_order": "none"}, "notes_on_the_results": {"notes": ["Every transition is moved up by 1.04 eV, which makes the least direct gap 4.38 eV, as in HSE06. The band gap in HSE06 is 4.32 eV, and without phonons nothing is absorbed between the two.", "The transition across r²SCAN+U+rVV10's least direct gap, at the zone-boundary point k = (0.5, 0, 0), is forbidden or nearly so: its Kane energy 2|p|²/m is under 0.01 eV. The first transition at that point whose mean Kane energy is 1 eV or more lies 1.82 eV higher. But absorption is strong just above that gap, so the transition across the least direct gap doesn't describe the edge.", "Some polarisation reaches 1 per μm at 4.41 eV, and at 4.49 eV all of them do, a spread of 0.08 eV. The first polarisation lies at 13° from c and the last along b, 90° apart.", "Up to 11 eV, the mean ε₂, smoothed by 0.1 eV, has peaks of 1.8 at 4.6 eV, 4.0 at 7.0 eV, 3.9 at 8.3 eV and 2.7 at 9.4 eV.", "The remaining notes are on the crystal's structure and ground state.", "Another structure of this formula, a measured one (COD 4507748) in space group P2_1/c too but with its atoms arranged differently, lies 45 meV per atom above the crystal."]}, "run_times": {"this_property": ["HSE06 single point with band energies (80 atoms, 8 k-points, bands at 4 k-points): 51 s on 32 vCPUs (Intel Xeon).", "r²SCAN+U+rVV10 single point with independent-particle optics (80 atoms, 60 k-points, 30-point k-mesh for the optics, 376 bands, k·p interpolation between the k-points): 52 s on 16 vCPUs (AMD EPYC).", "r²SCAN+U+rVV10 single point with independent-particle optics (80 atoms, 60 k-points, 1 k-point for the optics, 130 empty bands): 85 s on 16 vCPUs (Intel Xeon).", "Together these used 64 vCPU-minutes."]}}